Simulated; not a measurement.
{"formula": "AgZnPS4", "space_group": "Pna2_1", "property": "surface energy and band edges", "of": {"face": "(0 1 0)", "terminations": ["ZnS, with ZnS at 0.19 Å beneath it as cut", "S, with Ag at 1.26 Å beneath it as cut"]}, "method": {"name": "r²SCAN on a slab", "program": "dft"}, "notes": ["The cut breaks 3.9 Ag–S (2.56 to 2.62 Å), 3.9 Zn–S (2.32 to 2.36 Å) and 1.3 P–S (2.05 Å) bonds per nm², for the two new faces together.", "The slab's two sides differ, so its energy and stress are their means, and any pair of numbers is in the order of the terminations.", "The slab is bare and stoichiometric. A learned potential (PET-OMat) chose its cut.", "The remaining notes are on the crystal's structure and ground state.", "r²SCAN puts Cu's and Ag's filled d levels too high, so such a compound's gap is typically 0.6 to 1.1 eV too narrow, and can close."], "caution": "Some of these results are doubtful; see the notes after them.", "structure": {"cell": {"a": 12.589, "b": 7.609, "c": 6.117}, "sites": [["Ag", "4a", 0.0731, 0.2195, 0], ["Zn", "4a", 0.1589, 0.4846, 0.4966], ["P", "4a", 0.0952, 0.7314, 0.9945], ["S", "4a", 0.0624, 0.2326, 0.4133], ["S", "4a", 0.113, 0.7482, 0.3295], ["S", "4a", 0.168, 0.9465, 0.8549], ["S", "4a", 0.1696, 0.5099, 0.881]], "relaxed_in": "r²SCAN", "starting_structure": "a measured one from the Crystallography Open Database", "slab": {"atoms": 84, "thickness_A": 22.8, "surface_cell": {"a": 6.12, "b": 12.59, "gamma": 90.0}}}, "values": {"mean_surface_energy_J_per_m2": null, "ionisation_energy_eV": null, "electron_affinity_eV": null}, "ground_state": {"method": "r²SCAN", "program": "dft", "energy_above_hull_meV_per_atom": 0, "magnetic_order": "none"}, "notes_on_the_results": {"notes": ["As cut, the slab has an electric field inside, from a polar cut or from charge that passes between its sides, and it wasn't relaxed. Another termination of this face needn't have one. Such a field tilts a slab's levels, and makes its energy depend on its thickness. So its figures are unreliable, and none is given as a value."], "on_the_method": {"known_error": "None applies, since it gives no value."}}, "run_times": {"this_property": ["The learned potential PET-OMat, first guess at the structure, which DFT may not use (28 atoms): 8 s on 4 vCPUs (AMD EPYC).", "The learned potential PET-OMat, screening and relaxations of candidate slabs, 4 runs: from 2.9 min (at most 128 atoms, 1 face) to 10 min (at most 128 atoms, 14 faces) on 16 vCPUs (AMD EPYC), summing to 20 min.", "r²SCAN relaxation in a fixed cell, 6 runs (cell with vacuum): from 23 s (28 atoms, 9 k-points, 6 steps) to 78 s (84 atoms, 6 k-points, 7 steps) on 16 vCPUs, summing to 4.6 min.", "r²SCAN single point, 7 runs: from 19 s (56 atoms, 2 k-points, cell with vacuum) to 44 s (28 atoms, 32 k-points) on 4 vCPUs, summing to 3.4 min.", "r²SCAN single point, 8 runs: from 16 s (56 atoms, 8 k-points, cell with vacuum) to 16 min (84 atoms, 45 k-points, cell with vacuum) on 16 vCPUs, summing to 21 min.", "r²SCAN single point with band energies, 3 runs (cell with vacuum): from 1.7 min (56 atoms, 12 k-points, bands at 20 k-points) to 2.3 min (84 atoms, 8 k-points, bands at 14 k-points) on 16 vCPUs (Intel Xeon), summing to 6.0 min.", "r²SCAN single point with band energies (28 atoms, 18 k-points, bands at 1 k-point): 16 s on 4 vCPUs (AMD EPYC).", "HSE06 single point with band energies (28 atoms, 18 k-points, bands at 5 k-points): 48 s on 32 vCPUs (AMD EPYC).", "HSE06 single point, 3 runs (cell with vacuum): from 32 s (28 atoms, 4 k-points) to 2.5 min (56 atoms, 2 k-points) on 16 vCPUs (Intel Xeon), summing to 4.1 min.", "Together these used 16 vCPU-hours.", "These runs were for 4 cuts of its faces together."]}}